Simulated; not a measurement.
{"formula": "InVO4", "space_group": "Cmcm", "property": "point defect", "of": {"defect": "interstitial H"}, "method": {"name": "DD-RSH-CAM supercell at one k-point, with the atoms held where r²SCAN left them after a search in PBEsol, and corrected for its size", "program": "Our DFT code for the hybrid's energies, with VASP 6.6.1 for the search and the defect's orbitals, our DFT code for the band gap and the permittivities, and pydefect 0.10.1 for the correction", "known_error": "This sort of defect wasn't checked systematically, but donors' levels deeper than 0.1 eV were 0.4 eV from measured ones on average, and anion vacancies' 0.2 eV. Those checks against measurement, and any on this hybrid's levels in the notes, took its energies from VASP, and weren't repeated with our DFT code's, which are used here."}, "notes": ["Charges from +1 to −1 were calculated, in a supercell of 72 atoms whose images lie 9.6 Å apart. There, at one mean-value k-point, away from Γ, VASP relaxed twelve defect structures with PBEsol, and then, with r²SCAN, the best at each charge that the defect held. A relaxation stops, often at its first step in the second functional, once it is predicted to gain under 4 meV more in the first or 8 meV in the second, and that gain is counted. One that runs out of steps may have up to 50 meV left. The size correction (after Kumagai and Oba) uses a static permittivity of 7.9 to 10.8 by axis.", "Only its likeliest places were calculated, so a lower one may have been missed. Only the nearest neighbours are listed, so longer bonds may be left out.", "The remaining notes are on the crystal's structure and ground state.", "In our tests on thirteen oxides of pentavalent V, the gap in r²SCAN was from 13% narrower than the measured one to 30% wider, and more often wider."], "caution": "Some of these results are doubtful; see the notes after them.", "values": {"host_band_gap_eV": 6.38, "stable_charges": [1, 0], "transition_levels": [{"charges": "+1/0", "above_valence_band_eV": 3.28, "below_conduction_band_eV": 3.1}]}, "structure": {"cell": {"a": 5.745, "b": 8.523, "c": 6.645}, "sites": [["In", "4a", 0, 0, 0], ["V", "4c", 0, 0.3599, 0.25], ["O", "8f", 0, 0.248, 0.0458], ["O", "8g", 0.2431, 0.9752, 0.25]], "relaxed_in": "r²SCAN", "starting_structure": "a measured one from the Crystallography Open Database"}, "ground_state": {"method": "r²SCAN", "program": "our DFT code", "energy_above_hull_meV_per_atom": 0, "magnetic_order": "none"}, "notes_on_the_results": {"notes": ["VASP then ran DD-RSH-CAM on three of the defect's structures and on the perfect cell, with the atoms held. Those are the states that were stable in r²SCAN or might become so, and the hybrid hasn't tested any other charge. The valence-band top is the perfect cell's highest level, moved by r²SCAN's step from its k-point to the true top, and the gap of 6.4 eV is DD-RSH-CAM's by our DFT code. DD-RSH-CAM's share of exact exchange falls from 100% at short range to 26% at long range, which is the inverse of the crystal's electronic permittivity, and is half way between at 0.4 Å. Where a band edge is made of d levels whose shell isn't full, DD-RSH-CAM's gap can be far too wide: by 1 to 3 eV in the monoxides from MnO to NiO (Liu et al., 2020, J. Phys.: Condens. Matter 32, 015502). In our tests it is 0.7 eV too wide in TiO₂, whose shell is empty, and in LiCoO₂, whose cobalt has no moment, it is 6.5 eV where HSE06 gives 4.2. Our DFT code then ran each of VASP's DD-RSH-CAM supercells again, with its own PAW files, starting from VASP's spins, and sought no other spin. The hybrid's energies and forces, the potentials for its size corrections and the perfect cell's levels are all our DFT code's. VASP's runs give only the shapes and heights of the defect's orbitals, which decide whether a state counts, and the atoms' shares of the spin.", "As the Fermi level rises through the gap, the defect's charge goes from +1 to 0. (+1/0) lies 3.28 eV above the valence-band top and 3.10 eV below the conduction-band bottom. No negative state was found to be stable in the gap.", "Counting from the valence-band top, the study from r²SCAN's energies, in HSE06's gap of 4.7 eV, has (+1/0) at 3.32 eV. That puts (+1/0) 1.39 eV below HSE06's conduction-band bottom.", "At a charge of +1, it has 1 O at 1.05 Å. At a charge of 0, with one unpaired electron and 88% of the atoms' spin on one V, it has 1 O at 1.03 Å.", "At a charge of 0, DD-RSH-CAM leaves a force of 1.8 eV/Å, net of any in the perfect cell, on an atom, so that state might gain up to some tenths of an eV by relaxing."]}, "run_times": {"this_property": ["Our DFT code, r²SCAN DFPT permittivity and Born charges with their ground state (12 atoms, 60 k-points, further k-points of its own for the field's response): 8 s on 16 vCPUs (AMD EPYC).", "Our DFT code, RPA@r²SCAN dielectric matrix at one q-point with its ground state (12 atoms, 4 k-points, 679 empty bands, 150 eV screening cutoff): 9 s on 16 vCPUs (AMD EPYC).", "Our DFT code, DD-RSH-CAM single point (12 atoms, 45 k-points): 27 s on 16 vCPUs (AMD EPYC).", "Our DFT code, DD-RSH-CAM's screened stand-in single point with band energies (12 atoms, 45 k-points, bands at 1 k-point): 42 s on 16 vCPUs (AMD EPYC).", "Our DFT code, r²SCAN single point (12 atoms, 60 k-points): 9 s on 4 vCPUs (Intel Xeon Platinum 8375C).", "Our DFT code, HSE06 single point with band energies (12 atoms, 45 k-points, bands at 1 k-point): 47 s on 16 vCPUs (Intel Xeon).", "Our DFT code, r²SCAN single point with band energies (12 atoms, 180 k-points, bands at 4 k-points): 18 s on 4 vCPUs (Intel Xeon).", "Our DFT code, r²SCAN DFPT Γ-point phonons, permittivity and Born charges with their ground state (12 atoms, 60 k-points, further k-points of its own for the field's response): 28 s on 16 vCPUs (AMD EPYC).", "pydefect, finite-size charge corrections, 17 runs: 2 to 4 s each on 4 vCPUs, summing to 47 s.", "Our DFT code, DD-RSH-CAM single point of a supercell, 4 runs (1 k-point): from 4.2 min (73 atoms) to 34 min (73 atoms, spin-polarised) on 4 vCPUs (Intel Xeon), summing to 58 min.", "Its runs, timed or not, include those on the perfect crystal, and the semilocal search for the defect's structures."]}}